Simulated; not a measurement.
{"formula": "CsMgAlF6", "space_group": "Imma", "property": "Bader charges", "method": {"name": "r²SCAN, with Bader's analysis of the density", "program": "our DFT code", "known_error": "In our tests on over 100 crystals, our DFT code's and VASP's mean charges of an element differed by 0.01 e in the median, and by about 0.3 e at most, in perchlorates, where our DFT code's match a calculation with all the electrons."}, "notes": ["A Bader charge is not an oxidation state: in a salt it's usually smaller, and in an alloy it also counts how the atoms share the space.", "Our own script averages the atoms' charges, and gives any maximum of the density on a bond between two like atoms of a non-metal or metalloid to those atoms.", "The remaining notes are on the crystal's structure and ground state.", "The gap of a halide in r²SCAN is typically 25 to 35% too narrow, by our tests."], "structure": {"cell": {"a": 7.031, "b": 7.194, "c": 10.046}, "sites": [["Cs", "4e", 0, 0.25, 0.6246], ["Mg", "4a", 0, 0, 0], ["Al", "4c", 0.25, 0.25, 0.25], ["F", "4e", 0, 0.25, 0.3026], ["F", "4e", 0, 0.25, 0.9242], ["F", "16j", 0.2027, 0.0731, 0.1289]], "relaxed_in": "r²SCAN", "starting_structure": "a calculated one from the Materials Project"}, "values": {"mean_charges_e": {"Cs": 0.94, "Mg": 1.8, "Al": 2.64, "F": -0.9}, "mean_basin_volumes_Å3": {"Cs": 35.1, "Mg": 4.4, "Al": 3.0, "F": 14.1}}, "ground_state": {"method": "r²SCAN", "program": "our DFT code", "energy_above_hull_meV_per_atom": 0, "magnetic_order": "none"}, "run_times": {"this_property": ["Our DFT code, r²SCAN single point with Bader charges (18 atoms, 144 k-points): 31 s on 4 vCPUs (Intel Xeon)."]}}